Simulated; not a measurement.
{"formula": "MgGa2Sn2", "space_group": "P4/mbm", "property": "Bader charges", "method": {"name": "r²SCAN, with Bader's analysis of the density", "program": "our DFT code", "known_error": "In our tests on over 100 crystals, our DFT code's and VASP's mean charges of an element differed by 0.01 e in the median, and by about 0.3 e at most, in perchlorates, where our DFT code's match a calculation with all the electrons."}, "notes": ["A Bader charge is not an oxidation state: in a salt it's usually smaller, and in an alloy it also counts how the atoms share the space.", "Our own script averages the atoms' charges, and gives any maximum of the density on a bond between two like atoms of a non-metal or metalloid to those atoms.", "Electrons between the atoms, as in an electride, count as an atom's unless the density has a maximum there.", "The values leave out spin–orbit coupling.", "The remaining notes are on the crystal's structure and ground state.", "r²SCAN puts grey tin, the reference for Sn, about 0.1 eV per atom too far below white tin, the metal (against the real difference in Mehl et al., arXiv:2010.07168). So a metal's formation energy can be about 0.1 eV too high for each Sn atom, as our fit to measured intermetallics also finds, with a wide scatter. That changes its energy above the hull only where elemental Sn is a competing phase."], "structure": {"cell": {"a": 7.351, "c": 4.158}, "sites": [["Mg", "2a", 0, 0, 0], ["Ga", "4g", 0.1229, 0.6229, 0], ["Sn", "4h", 0.314, 0.814, 0.5]], "relaxed_in": "r²SCAN", "starting_structure": "a calculated one from the Alexandria database"}, "values": {"mean_charges_e": {"Mg": 1.48, "Ga": -0.55, "Sn": -0.19}, "mean_basin_volumes_Å3": {"Mg": 8.3, "Ga": 22.8, "Sn": 29.2}}, "ground_state": {"method": "r²SCAN", "program": "our DFT code", "energy_above_hull_meV_per_atom": 178, "magnetic_order": "none"}, "run_times": {"this_property": ["Our DFT code, r²SCAN single point with Bader charges (10 atoms, 384 k-points): 43 s on 4 vCPUs (Intel Xeon)."]}}